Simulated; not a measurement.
{"formula": "CoSb2O6", "space_group": "P4_2/mnm", "property": "sound speeds, the Debye temperature, and rough estimates of the thermal conductivity", "method": {"name": "Christoffel's equation for sound, starting from the crystal as relaxed in r²SCAN", "program": "VASP 6.6.1", "in_general": "The elastic constants, from strained cells in the ground state's own method, give the speeds and the Debye temperature. Cahill's model gives the conductivity of a glass, and Slack's formula a rough one for the crystal, with no scattering calculated and the anharmonicity guessed from Poisson's ratio. In our test on 51 measured crystals, with r²SCAN's elastic constants, Slack's was typically off by a factor of 2.6, either way. The ground state's own program gives the stresses. Our own scripts fit the elastic constants to them, and apply the published formulas.", "caveats": ["The ground state's runs didn't search the filling of the open d or f shell, so a state of lower energy, perhaps with a gap, may have been missed."]}, "values": {"longitudinal_sound_speed_of_a_polycrystal_in_km/s": null, "shear_sound_speed_of_a_polycrystal_in_km/s": null, "Debye_mean_of_the_sound_speeds_in_km/s": null, "highest_sound_speed_in_any_direction_in_km/s": null, "lowest_sound_speed_in_any_direction_in_km/s": null, "acoustic_impedance_of_a_polycrystal_in_MRayl": null, "Debye_temperature_from_the_elastic_constants_in_K": null, "least_lattice_thermal_conductivity_at_300_K_by_Cahill's_model_in_W/(m_K)": null, "lattice_thermal_conductivity_at_300_K_by_Slack's_formula_in_W/(m_K)": null}, "structure": {"cell": {"a": 4.665, "c": 9.34}, "sites": [["Co", "2a", 0, 0, 0], ["Sb", "4e", 0, 0, 0.3324], ["O", "4f", 0.3088, 0.3088, 0], ["O", "8j", 0.3022, 0.3022, 0.3279]], "relaxed_in": "r²SCAN", "starting_structure": "a measured one from the Crystallography Open Database"}, "notes_on_the_results": {"notes": ["Sound, from the elastic constants by VASP's r²SCAN: not settled, since a strained cell's calculation failed."]}, "run_times": {"this_calculation": ["The learned potential PET-OMat, finite-difference Hessian to precondition DFT's relaxation (36 atoms): 21 s on 4 vCPUs (AMD EPYC).", "VASP, r²SCAN relaxation in a fixed cell for the elastic constants, unfinished (36 atoms, 432 k-points, spin-polarised): 10 h on 32 vCPUs (AMD EPYC).", "Together these used 320 vCPU-hours."]}}